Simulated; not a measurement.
{"formula": "MgVO3", "space_group": "Cmcm", "property": "lattice thermal conductivity", "of": {"temperature_K": 300}, "method": {"name": "the phonons' Boltzmann equation with three-phonon, four-phonon and isotope scattering but none by spins, and wave-like tunnelling between branches, on forces from r²SCAN+U", "program": "The DFT code, phono3py 4.13 and FourPhonon 1.3, with our own scripts for the force constants", "known_error": "In our test of r²SCAN near 300 K on 44 crystals that are bonded in three dimensions, it lay typically 13% above single crystals' measured values and 50% above polycrystals', and one in ten was off by a factor of 2. None of those was a metal or a magnet, or held hydrogen."}, "notes": ["The crystal is taken as perfectly ordered, and any mixing of its elements on one kind of site, as in a solid solution, would usually lower the conductivity, and greatly if their masses differ widely.", "The conductivity is a mean over directions, for the perfect lattice as it is at 0 K, whether or not that survives to this temperature.", "The force constants were fitted to the forces in 64 randomly displaced supercells, with Born charges found by perturbation theory with PBEsol+U, on the crystal as relaxed in that, with a U of 2.4 eV on V.", "The strongest bonds set the cubic forces' share, which says little of a loosely held atom.", "The carriers' medians are weighted by the heat that each mode carries, and that of the free path needn't be the product of the other two. These medians follow whichever modes still carry the heat, so more scattering can raise them.", "Branches are counted from the lowest at each wavevector.", "The phonons' mesh has 810 wavevectors, and a listed mode's share of the heat is that of all its equivalent wavevectors together. The modes nearest Γ also stand for the longer waves that the mesh misses, so their shares, and those of the lowest frequencies, depend on the mesh. The four-phonon rates are sampled at random, so the lifetime and share of a mode that is scattered mostly that way can be far off.", "Tunnelling between branches is in the conductivity, and is left out of the shares of the heat and of the medians.", "The grains' walls are taken to scatter every phonon. The values by axis within one grain have the bulk crystal's tunnelling.", "An element's sites are numbered in the order in which the structure lists them.", "The heat capacity and the diffusivity too are the vibrations' alone.", "Wavevectors q are in the reciprocal axes of the conventional cell. After ≡ comes the shortest equivalent one.", "The remaining notes are on the crystal's structure and ground state.", "r²SCAN+U can choose the wrong magnetic order, or give one to a crystal that really has none.", "A U can give moments to a compound with one d electron that really has none, as it does the metal SrVO₃, and VO₂, whose ions really pair."], "caution": "The crystal's structure or ground state is in some doubt; see the notes after the results.", "values": {"conductivity_W_per_m_K": 13, "conductivity_by_axis_W_per_m_K": {"a": 14, "b": 10, "c": 14}, "isotopically_pure_conductivity_W_per_m_K": 13, "conductivity_in_100_nm_grains_W_per_m_K": 7.5, "conductivity_by_axis_within_one_100_nm_grain_W_per_m_K": {"a": 7.6, "b": 5.9, "c": 8.9}, "frequency_below_which_heat_is_carried_in_100_nm_grains_cm-1": {"50%": 105, "90%": 476}, "percent_of_heat_by_the_lowest_three_branches_in_100_nm_grains": 56, "lattice_thermal_diffusivity_mm2_per_s": 5.9, "isochoric_heat_capacity_MJ_per_m3_K": 2.14, "heat_carriers": {"median_free_path_nm": 66, "median_speed_km_per_s": 4.1, "median_lifetime_ps": 14, "percent_of_heat_capacity_that_carries_half_the_heat": 0.86}, "frequency_below_which_heat_is_carried_cm-1": {"50%": 71, "90%": 341}, "percent_of_heat_by_frequency_cm-1": {"0 to 100": 68, "100 to 200": 13, "200 to 300": 8, "300 to 400": 4, "400 to 500": 3, "500 to 600": 4, "over 600": 1}, "percent_of_heat_by_branch": {"1": 19, "2": 39, "3": 16, "4": 4, "5": 3, "6": 1, "7 to 30": 19}, "modes_that_carry_the_most_heat": [{"branch": 2, "at": "q = (1/9, 0, 1/9)", "equivalent_wavevectors": 4, "frequency_cm-1": 56, "speed_km_per_s": 5.3, "lifetime_ps": 110, "percent_of_heat": 6.1}, {"branch": 2, "at": "q = (1/9, 1/5, 1/9)", "equivalent_wavevectors": 8, "frequency_cm-1": 59, "speed_km_per_s": 5.2, "lifetime_ps": 59, "percent_of_heat": 5.4}, {"branch": 3, "at": "q = (0, 0, 1/9)", "equivalent_wavevectors": 2, "frequency_cm-1": 63, "speed_km_per_s": 8.3, "lifetime_ps": 35, "percent_of_heat": 2.7}, {"branch": 3, "at": "q = (1/9, 0, 0)", "equivalent_wavevectors": 2, "frequency_cm-1": 61, "speed_km_per_s": 8.2, "lifetime_ps": 35, "percent_of_heat": 2.7}, {"branch": 2, "at": "q = (0, 1/5, 1/9)", "equivalent_wavevectors": 4, "frequency_cm-1": 44, "speed_km_per_s": 4.7, "lifetime_ps": 60, "percent_of_heat": 2.5}, {"branch": 2, "at": "q = (1/9, 1/5, 0)", "equivalent_wavevectors": 4, "frequency_cm-1": 45, "speed_km_per_s": 4.7, "lifetime_ps": 55, "percent_of_heat": 2.2}, {"branch": 3, "at": "q = (0, 1/5, 0)", "equivalent_wavevectors": 2, "frequency_cm-1": 53, "speed_km_per_s": 8.0, "lifetime_ps": 28, "percent_of_heat": 1.9}, {"branch": 3, "at": "q = (1/9, 1/5, 0)", "equivalent_wavevectors": 4, "frequency_cm-1": 71, "speed_km_per_s": 7.3, "lifetime_ps": 18, "percent_of_heat": 1.8}], "heat_capacity_weighted_anharmonic_linewidth_percent_of_frequency": 1.7, "cubic_forces_at_classical_thermal_displacements_percent_of_harmonic": 15, "four_phonon_percent_of_heat_carrying_phonons_scattering": 23, "tunnelling_percent_of_conductivity": 3}, "structure": {"cell": {"a": 5.258, "b": 10.106, "c": 5.228}, "sites": [["Mg", "4c", 0, 0.0744, 0.25], ["V", "4c", 0, 0.4294, 0.25], ["O", "4c", 0, 0.2662, 0.25], ["O", "8e", 0.2623, 0, 0]], "relaxed_in": "r²SCAN+U (U = 1 eV on V)", "starting_structure": "a calculated one from the Materials Project"}, "ground_state": {"method": "r²SCAN+U", "program": "dft", "energy_above_hull_meV_per_atom": 0, "magnetic_order": "antiferromagnetic", "kind_of_order_is_decided_in_this_method": false}, "notes_on_the_results": {"notes": ["The forces are those of the antiferromagnetic state that was calculated, at 0 K. Its spins or orbitals then have less symmetry than the crystal, so the fit averages the force constants over their domains, and misses the harmonic forces by 0.8%. Heat that the spins carry is left out, and so is their scattering of phonons. That scattering would lower the lattice's part, above all where the spins are disordered. In our test at 300 K, MnF₂, MnO and MnTe, and NiO and Fe₂O₃ with a U, came out at 0.7 to 1.4 times their measured conductivities, but Cr₂O₃ at 3.4 times.", "The conductivity would be 36% higher without four-phonon scattering, and 1% lower in the relaxation-time approximation.", "Our own correction for the longest sound waves, which phono3py's mesh samples poorly, gives 13% of the conductivity.", "Tunnelling isn't calculated again for the mean values without four-phonon scattering, with one isotope of each element and in grains, but is held at 0.33 W/(m K).", "By the fitted force constants, the lowest optical mode at Γ is 92 cm⁻¹, moving the atoms mostly along a, with 84% of its kinetic energy on O (64% on O1 and 20% on O2) and 13% on V; and the lowest mode of the waves that double the cell, at the zone-boundary point q = (1, 0, 0) ≡ (0, 1, 0), is 58 cm⁻¹, moving the atoms mostly along c, with 46% of its kinetic energy on V, 38% on O (27% on O2 and 11% on O1) and 16% on Mg.", "A separate calculation of its harmonic spectrum, by frozen waves, found no imaginary mode at its own wavevectors.", "The remaining notes are on the crystal's structure and ground state.", "The magnetic order is undecided, since the lowest states are too close to rank with confidence.", "The gap depends on the order: in r²SCAN+U and on the same k-points, another state, with a net moment of 1.0 μB per formula unit, has a gap that is 0.14 eV narrower."]}, "run_times": {"this_property": ["Drawing of randomly displaced supercells: 2 s on 4 vCPUs (AMD EPYC).", "r²SCAN+U single point, 68 runs (spin-polarised): from 14 s (60 atoms, 4 k-points) to 64 s (100 atoms, 6 k-points) on 16 vCPUs (AMD EPYC), summing to 36 min.", "PBEsol+U single point, 4 runs (20 atoms, spin-polarised): from 9 s to 14 s (both of those: 36 k-points) on 4 vCPUs (AMD EPYC), summing to 42 s.", "PBEsol+U single point (20 atoms, 150 k-points, spin-polarised): 16 s on 16 vCPUs (AMD EPYC).", "PBEsol+U search for the lowest filling of the orbitals, 2 runs (20 atoms, 8 k-points, spin-polarised, light settings): 5 to 6 s each on 4 vCPUs (AMD EPYC).", "PBEsol+U relaxation (20 atoms, 36 k-points, spin-polarised, 5 steps): 8 s on 16 vCPUs (AMD EPYC).", "PBEsol+U single point with band energies, 2 runs (20 atoms, 150 k-points, spin-polarised): 14 s (bands at 34 k-points) and 30 s (bands at 91 k-points) on 16 vCPUs (AMD EPYC).", "PBEsol+U DFPT permittivity and Born charges with their ground state (20 atoms, 60 k-points, 144-point k-mesh for the field's response in a reduced basis, spin-polarised): 3.2 min on 16 vCPUs (AMD EPYC).", "phono3py and FourPhonon, phonon Boltzmann transport with three-phonon scattering and randomly sampled four-phonon processes, after a fit of force constants to given forces (10 atoms, 810 three-phonon q-points): 3.3 min on 16 vCPUs (AMD EPYC).", "Together these used 12 vCPU-hours."]}}